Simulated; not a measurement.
{"film": "Ni2Al3", "face": "Ni₂Al₃(10-11)", "precursor": "Ni(iPr-dad)2", "co_reactants": ["Al(CH3)2Cl", "H2"], "abbreviations": {"iPr-dad": "1,4-diisopropyl-1,4-diazabutadiene, C8H16N2"}, "about": "A calculated cycle of thermal atomic layer deposition (ALD), in growth on one face of the film itself, so it says nothing of nucleation on another material. Its values are calculated, and use a measurement only where they say so. The precursor and the process may never have been tried, and volatility wasn't calculated. * marks an adsorbed species, (g) a gas and (s) a solid. Formulas show which atoms are joined, and no multiple bonds.", "caveat": "In rev-vdW-DF2's tests of this slab with Cl, CO and an adatom, a finer k-mesh than the energies' moved an energy of adsorption by up to 0.01 eV (0.9%), a wider cell (where the site was the same) by 0.01 eV (0.9%), and more held layers by 0.04 eV (2.9%), where the percentages are of those energies' mean size.", "series": ["Thermal ALD on Ni₂Al₃(10-11) with Al(CH3)2Cl and then H2, in which the metal's precursor changes", "Thermal ALD on Ni₂Al₃(10-11) from Ni(iPr-dad)2, in which the co-reactant changes", "Thermal ALD from Ni(iPr-dad)2 and Al(CH3)2Cl and then H2, in which the film or its face changes"], "conditions": "Ni(iPr-dad)2 at 10 Pa for 2 s, then Al(CH3)2Cl at 100 Pa for 10 s, then H2 at 100 Pa for 10 s, each followed by 5 s in vacuum. Single Al(CH3)2Cl units are in equilibrium with larger molecules, which are taken to land as such units with no barrier.", "method": {"slab": "The slab was cut from the crystal at rev-vdW-DF2's lattice (a = 4.023, c = 4.895 Å), and is 8.5 Å thick, with its lowest 56% of atoms held and Al outermost. In rev-vdW-DF2 it had the lowest surface energy of 27 endings of 9 low-index faces that aren't polar, each in its smallest cell, at chemical potentials midway between those of the film's equilibria with its two neighbouring solids.", "dft": "Plane-wave PAW DFT in our DFT code. Each adsorbed fragment and each step was calculated alone on a slab about 11 to 14 Å wide. Learned potentials proposed poses and paths, and rev-vdW-DF2 gave the structures and the adsorbates' harmonic vibrations. r²SCAN+rVV10, optB88-vdW and RPBE are single points on those. optB88-vdW is close kin to rev-vdW-DF2, so their agreement shows little. RPBE has no dispersion, and can leave a molecule unbound on those structures, which acts as a false barrier to its landing, so its kinetics means little for bulky precursors.", "network": "The steps were listed by rule: the loss of each ligand, the scissions of small fragments, chosen transfers of H and of ligands, and the ways to volatile products. A step outside that list may be faster. A metal complex or silane that any of our cycles doses is taken only in the pose in which it lands, even where a step makes it on the face. Some have a form that is lower by 0.2 to about 2 eV, so such a step can be far too slow. A larger ligand breaks down only by the one or two routes that a rough search with the learned potential PET-MAD found easiest, and takes H in one order. That choice matters: for one Ru precursor, adding other cycles' carbon fragments cut the growth 7 to 600 times, and the precursor's own deposition thousands of times. The co-reactant by itself runs on all this cycle's steps, which depend on the precursor's ligands, so its own deposit, and whether growth counts as self-limited, can differ greatly between cycles on one face.", "rates": "Harmonic transition-state theory, on the adsorbates' own modes less a saddle's lowest, with those under 50 cm⁻¹ raised to that, and ideal gases with their full entropy. There's no tunnelling, and equivalent paths count once. Diffusion and a molecule's landing in its adsorbed state are assumed to have no barrier. An atom joins or leaves a solid, with no barrier, as a bare adatom. On a flat face a lone one usually lies well above the solid, so the last ligand may leave more easily at a real step or island. A metal atom can also do so with one of the face's O, as at a kink, and in a further run with one halogen. Either can give etching, which may or may not be real. Where DFT's layers of a compound film's own elements, or of Al or Zn, gather into islands, atoms also pass straight between those and the solids, which can speed etching as well as growth, though a step's values are a lone adatom's. Other atoms first have to leave theirs.", "simulation": "Our own mean-field rate equations, with 15 sites a nm² and nothing fitted to measurements, ran from the clean face for up to 100 cycles. Residues can go on building up for thousands, so even a growth that isn't marked as still changing may later fall, or stop. By-products never return, one with a metal, Si or B but no C or H leaves no faster than its vapour pressure in that functional allows (where it isn't also a reactant, and the calculated solids and 100 Pa of O2 can make it up; RPBE's is often many powers of ten above the others', and can give false etching), and the face keeps its structure. In a cycle, residues stay on top and block the face, and a solid that their chemical potentials favour is only noted. The precursor was also run by itself, on the steps that all its cycles on this face share, and once more with its metal's carbides, nitrides, oxides and phosphides free to grow and one atomic layer of the film within reach. Any carbon of its own can also become graphite, with no barrier, in a third such run, and in no other. In those three its own O, and its N except on a nitride, are crowded as its other fragments are. No other solid has a surface of its own, so the model can miss the growth of an oxide that ends a real window. The cycles ended sooner only where they repeated exactly, or were very slow to integrate. Any others are marked as still changing if their deposit varied by over 5% plus 0.005 atoms a nm² in the last 30, unless they swing. A swing's mean can depend on the time steps. The metal and each calculated compound of the film's two elements can grow, with no barrier to nucleation or to mixing, though a bare metal atom reaches a compound only through its pure solid, and one atomic layer of the earlier film can react in each cycle, or in the whole of a reactant's run by itself. Many windows rest on that depth. Bare foreign adatoms that are under 1e-20 a site name no solid, unless the face also holds islands of them, or bare carbon chains.", "crowding": "A fragment's binding weakens as in DFT's layers of it, or of one with the same two or more atoms other than H, and steeply beyond the densest, which a small cell can make too sharp for a large ligand. Any other, and NH3, is raised by the layer's spreading pressure times its van der Waals footprint, and if it's volatile by at most its binding. Any attraction in DFT's layers is left out, unless single atoms gather into islands. A gas with a calculated vapour pressure counts as volatile above 1e-4 Pa, a sharp switch that can itself start or stop the growth. Only this cycle's own layers lend their curves, so another cycle on this face may crowd the same fragment differently. A molecule that may lie on top of the layer takes almost no room, so one that evaporates slowly can pile up past a layer. A metal complex's saddle is raised as its reactants are, and any other by the mean of its two sides. There are no hydrogen bonds between unlike species, so NH3 and H2O are hindered too much. In 5678 of our rev-vdW-DF2 calculations of a fragment or a saddle in a layer of another, made after this rule was chosen, the mean rise was 0.52 eV, and 0.80 eV by this rule, whose mean error was 0.50 eV (77% of the rises' mean size). 40% of those layers were of O, CO, Cl or F, and 75% on pure metals. A full layer can jam, since a step's products need their whole size in it, which can give a false lack of growth. Growth can be very sensitive to those sizes: making one residue 7% smaller cut one cycle's a hundredfold, and giving fragments that differ only in H their own sizes, in place of one, moved some onsets by over 200 K, in several functionals alike. The model also assumes that H crowds only H, that bare metal atoms crowd only each other, that a co-reactant's own O, N, halogen, Si, B, Al or Zn species crowd only each other (but for O beside a halide or oxide precursor), and that all the rest crowd each other. In DFT's layers those groups do crowd each other. The assumption stands in for a real layer's defects and for reactions on top of it, so the groups' amounts can add up to more than a real face holds. One further run has a single group. Where a layer was calculated in two cells, and its lone fragment binds more strongly in the wider one than in the narrower, that gain is left out, as is any smaller repulsion."}, "checks_against_measurements": ["This model missed our pass mark against published processes (70% of each outcome right, and temperatures within 50 K, better than guessing their median and 75% in order). So did an earlier version, whose cases guided its changes. It ran at its own doses, on flat faces, and is fitted to no case, but wasn't built blind to any. Growth counted, self-limited or not, at any temperature that the paper tried, unless one foreign solid stayed favoured. The figures are rev-vdW-DF2's. Its new cases are too few for a pass. Of 6 processes that grew the metal, it grew it in 3, but all of those are just old cases with one more dose. In 6 that grew an oxide or a nitride, it grew no metal, but nothing else either. For 7 precursors, its temperatures of decomposition were a mean 219 K from the published ones (42% of the absolute temperature; +162 K with its sign), or 120 K (23%; +40 K) if their carbon can become graphite, against 85 K for guessing their median. Many of the published ones are only upper bounds, and one is disputed. On the old cases, which are no test of the changes, it grew the metal in 19 of the 24 that did (RPBE in 4, and rev-vdW-DF2 in 2 if every adsorbate crowds every other), and wrongly in 3 of the 11 that didn't. It was off by 78 K (16%; +58 K) in 18 lowest reported temperatures of growth, against 47 K for guessing, and by 267 K (50%; +255 K) in 8 of decomposition, or 126 K (24%; +37 K) with graphite, against 86 K. Temperatures outside 50 to 650 °C count as those ends, and without graphite 9 of the 15 precursors didn't decompose below 650 °C. Most of the processes that grew the metal burn the ligands of Ru, Rh or Ir, and none confirms the model's growth from a chloride, or of a silicide or an aluminide.", "The model also missed our pass mark on published processes for Co, Cu, Ni, Pt, W and four nitrides, with no silicide or aluminide among them. They were listed beforehand, but the model was then changed after runs on closely related cycles, and a few weren't calculated. In rev-vdW-DF2 it grew the metal in 13 of 15 that did (7 if every adsorbate crowds every other, and 4 in RPBE), though two of those were only a Cu precursor's own decomposition. The count stayed at 13 until more of nitrogen's steps were added, which made it 14, but that came after these results had been seen, so the gain is no test. It grew the metal in just 2 of 12 more that had been set aside as poorer tests. It grew a conducting nitride in 2 of 10 that did, and only from 450 °C. Of 28 that gave an oxide, another nitride or nothing, it wrongly grew the conductor in 11 (4 with that crowding), and nothing in 14. With O₂ or O₃ as the only co-reactant, all 12 processes of Co, Cu, Ni and W really gave oxides, but it gave the metal in 7. It was off by a mean 122 K (23% of the absolute temperature; +89 K with its sign) in 11 lowest reported temperatures of growth, most of all on the nitrides, against 79 K for guessing their median. In 11 temperatures of decomposition, many only bounds and none on Cu or Ni, it was off by 264 K (51%; +264 K), or 135 K (26%; +84 K) with graphite, against 66 K. Those figures count as 650 °C the 2 that didn't grow below that, and the 7 that didn't decompose (1 with graphite).", "Against the tabulated enthalpies of 26 whole reactions of 12 precursors (halides, carbonyls and RuO₄), for each molecule of precursor, the mean absolute error was 1.57 eV (47% of the mean size) in rev-vdW-DF2, 1.59 (47%) in r²SCAN+rVV10, 1.94 (57%) in optB88-vdW and 1.76 (52%) in RPBE. Every one was too far uphill in every method, so the methods' spread doesn't show this error. VASP repeated three of them in all but RPBE, and was a further 0.05 to 0.36 eV uphill (2% to 13% of the error). In rev-vdW-DF2, 93 differences between them of over 0.3 eV (5.1 on average) were 15% off, and 95% had the right sign. So rev-vdW-DF2 missed our pass mark (0.5 eV and 15%). For 3 that burn two precursors' ligands, the mean absolute error was 5.53 eV (8.9% of the mean size) in rev-vdW-DF2, 4.46 (7.1%) in r²SCAN+rVV10, 5.67 (9.1%) in optB88-vdW and 4.88 (7.8%) in RPBE. So rev-vdW-DF2 missed our pass mark (the same).", "Against 15 barriers of small molecules on Ru, Rh, Ir and NiAl, derived from measurements (three are those of functionals that match molecular beams, one of them RPBE), the mean absolute error was 0.41 eV (46% of the mean size) in rev-vdW-DF2, 0.50 (55%) in r²SCAN+rVV10, 0.35 (39%) in optB88-vdW and 0.16 (18%) in RPBE. On average rev-vdW-DF2 put the 7 from the gas 0.56 eV (77%) too low, the 5 splittings on the surface 0.29 eV (31%) too low and the 3 recombinations 0.28 eV (22%) too high. In rev-vdW-DF2, 29 differences between them of over 0.2 eV (0.87 on average) were 58% off, and 86% had the right sign. So rev-vdW-DF2 missed our pass mark (0.2 eV and 25%, with differences under 50% off and 85% right in sign). RPBE met it. Trends between faces are barely tested. No measured case had a halogen, a precursor or a large ligand, or was on Mo or a silicide.", "Against 9 binding energies of H, O and small molecules on Ru, Rh and Ir, derived from measurements, the mean absolute error was 0.33 eV (29% of the mean size) in rev-vdW-DF2, 0.49 (43%) in r²SCAN+rVV10, 0.33 (29%) in optB88-vdW and 0.29 (25%) in RPBE. In rev-vdW-DF2, all of them were too strong. RPBE's error is mostly that of NH₃ and two alkanes, which it binds too weakly or not at all. In rev-vdW-DF2, 7 differences between them of over 0.2 eV (0.61 on average) were 25% off, and 100% had the right sign. So rev-vdW-DF2 missed our pass mark (0.2 eV and 25%, with differences under 50% off and 85% right in sign). Trends between faces are barely tested. No measured case had a halogen, a precursor or a large ligand, or was on Mo or a compound."], "this_network": {"fragments": 81, "steps": {"with a saddle": 114, "with no saddle on their lowest proposed path": 1, "with an estimated top": 2, "dropped, since a fragment of theirs falls apart by itself": 2}, "layers": 17}, "how_steps_are_given": "Each functional's list is the reaction energy and the barrier (electronic, in eV), and log10 of the rate constant per second at 200, 300 and 400 °C. All are for the bare face, and count from reactants that lie apart, so crowding changes them. A rate is the constant times each reactant's coverage, and a landing's is for one site at its dose's pressure. The bonds and the prefactor are rev-vdW-DF2's, and the prefactor goes with the electronic barrier at 300 °C. The lists of fastest steps rank only scissions, chosen transfers and desorption, and not additions or most other reverse steps, which may be faster.", "cycle": {"simulation": "rev-vdW-DF2's at 400 °C", "outcome": "no growth of Ni2Al3, with solid C favoured; the co-reactant by itself, from the clean face, goes on depositing its own metal", "route": "A closed route for one unit of film, which doesn't run at any useful rate. It's pieced together from the commonest steps in any of that simulation's cycles, with a preference for taking up a co-reactant and for ordinary by-products. On balance this route takes up no H2.", "net": {"reaction": "2 Ni(iPr-dad)2(g) + 3 [Al(CH3)2Cl]2(g) → Ni2Al3(s) + 3/2 AlCl3(g) + 3/2 AlCl(g) + 12 CH3CCH(g) + 8 HCN(g) + 22 H2(g)", "electronic energy, and free energy at 200, 300 and 400 °C with each gas at 1 bar, in eV": {"rev-vdW-DF2": [48.13, 14.71, 8.99, 3.25], "r²SCAN+rVV10": [52.91, 19.5, 13.77, 8.03], "optB88-vdW": [47.75, 14.34, 8.61, 2.87], "RPBE": [40.71, 7.3, 1.58, -4.16]}, "agreement": "The functionals agree on the sign at 300 °C, where they differ by up to 12.19 eV, or 148% of its mean size.", "by_other_methods": {"about": "Enthalpy at 298 K, partly from measurement. The gases and the solid's free atoms are in each method, in Gaussians, with rev-vdW-DF2's vibrations. The atoms condense by their elements' measured enthalpies of sublimation (CRC Handbook, 2000), and a compound forms from its elements in rev-vdW-DF2. It has no spin–orbit coupling, whose lowering of a heavy atom would put deposition further downhill. No rate or simulation uses it. Against the tabulated enthalpies of 12 reductions of gaseous halides and oxides by H₂, the mean absolute error was 0.46 eV (20% of the mean size) in ωB97M-V, 0.55 (23%) in ωB97M(2) and 0.35 (15%) in CCSD(T). So ωB97M-V missed our pass mark (0.5 eV and 15%). On the 26 reactions by which the slabs' methods were checked, the mean absolute error was 0.72 eV (21% of the mean size) in ωB97M-V, 0.85 (25%) in ωB97M(2) and 0.32 (9.4%) in CCSD(T). On the 3 that burn ligands, the mean absolute error was 1.68 eV (2.7% of the mean size) in ωB97M-V, 1.68 (2.7%) in ωB97M(2) and 0.32 (2.1%) in CCSD(T) (on the 1 that gave a value). No scored case had Rh or Ir. The double hybrid ωB97M(2) can break down on Ni and Co complexes: it gives 4.0 eV for Ni(CO)4 → Ni + 4 CO, over twice CCSD(T)'s 1.9. No scored case had Co.", "enthalpy_at_25_°C_eV": {"ωB97M-V": 42.1, "ωB97M(2)": 41.9}}}, "doses": [{"dose": "Ni(iPr-dad)2", "sum": "2 Ni(iPr-dad)2(g) + 3 Al* → Ni2Al3(s) + 8 CH2CC* + 24 H2(g) + 4 C2* + 8 N*", "steps": [{"step": "Ni(iPr-dad)2(g) → Ni(iPr-dad)2*", "times": "2", "rev-vdW-DF2": [-2.54, 0.0, 3.6, 3.6, 3.6], "r²SCAN+rVV10": [-2.68, 0.0, 3.6, 3.6, 3.6], "optB88-vdW": [-2.77, 0.0, 3.6, 3.6, 3.6], "RPBE": [-0.09, 0.0, -2.2, -2.3, -2.2]}, {"step": "Ni(iPr-dad)2* → Ni(iPr-dad)* + CH3CH(CH3)NCHCHNC(CH3)CH3* + H*", "times": "2", "note": "No minimum was found for Ni(CH3CH(CH3)NCHCHNC(CH3)CH3)(iPr-dad)*, whose pieces stand for it.", "rev-vdW-DF2": [-4.28, 1.04, 1.9, 3.7, 4.9], "r²SCAN+rVV10": [-4.31, 1.19, 0.4, 2.4, 3.8], "optB88-vdW": [-4.3, 1.02, 2.2, 3.9, 5.1], "RPBE": [-4.1, 1.03, 2.0, 3.7, 4.9], "bonds_at_the_saddle": "C–H 1.78 Å", "log10_prefactor": 12.8}, {"step": "Ni(iPr-dad)* → Ni* + iPr-dad*", "times": "2", "note": "Its lowest proposed path had no saddle. Any further barrier is the height of a pose on that path over the lowest one.", "rev-vdW-DF2": [-0.15, 7.6, 8.6, 9.2], "r²SCAN+rVV10": [0.03, 0.6, 7.1, 8.1, 8.9], "optB88-vdW": [-0.18, 0.51, 8.1, 8.9, 9.6], "RPBE": [-0.13, 7.6, 8.6, 9.3], "log10_prefactor": 13.4}, {"step": "iPr-dad* → CH3CH(CH3)NCHCH* + CH3CH(CH3)N*", "times": "2", "rev-vdW-DF2": [-1.13, 0.95, 3.9, 5.6, 6.8], "r²SCAN+rVV10": [-1.28, 0.99, 3.4, 5.2, 6.5], "optB88-vdW": [-1.24, 0.86, 4.8, 6.4, 7.5], "RPBE": [-1.36, 0.92, 4.2, 5.8, 7.0], "bonds_at_the_saddle": "N–C 2.10 Å", "log10_prefactor": 13.9}, {"step": "CH3CH(CH3)NCHCHNC(CH3)CH3* → CH3C(CH3)NCHCH* + CH3CH(CH3)N*", "times": "2", "rev-vdW-DF2": [-0.45, 1.16, 1.5, 3.6, 5.0], "r²SCAN+rVV10": [-0.57, 1.23, 0.8, 3.0, 4.5], "optB88-vdW": [-0.51, 1.1, 2.2, 4.1, 5.5], "RPBE": [-0.54, 1.14, 1.8, 3.8, 5.2], "bonds_at_the_saddle": "C–N 2.16 Å", "log10_prefactor": 13.8}, {"step": "CH3CH(CH3)NCHCH* → CH3CH(CH3)N* + C2H2*", "times": "2", "rev-vdW-DF2": [-0.52, 1.29, 0.1, 2.3, 3.9], "r²SCAN+rVV10": [-0.64, 1.26, 0.5, 2.7, 4.2], "optB88-vdW": [-0.6, 1.27, 0.3, 2.5, 4.1], "RPBE": [-0.19, 1.57, -2.8, 0.0, 1.9], "bonds_at_the_saddle": "C–N 2.00 Å", "log10_prefactor": 13.7}, {"step": "CH3C(CH3)NCHCH* → CH3C(CH3)N* + C2H2*", "times": "2", "rev-vdW-DF2": [-0.96, 0.93, 5.4, 7.1, 8.3], "r²SCAN+rVV10": [-1.13, 0.84, 6.4, 7.9, 9.0], "optB88-vdW": [-1.03, 0.85, 6.2, 7.8, 8.9], "RPBE": [-0.82, 0.66, 8.3, 9.4, 10.3], "bonds_at_the_saddle": "C–N 2.31 Å", "log10_prefactor": 15.3}, {"step": "CH3CH(CH3)N* → CH3C(CH3)N* + H*", "times": "6", "rev-vdW-DF2": [0.11, 0.64, 7.5, 8.4, 9.1], "r²SCAN+rVV10": [0.1, 0.74, 6.4, 7.6, 8.4], "optB88-vdW": [0.08, 0.63, 7.6, 8.6, 9.2], "RPBE": [0.19, 0.56, 8.3, 9.1, 9.7], "bonds_at_the_saddle": "C–H 1.60 Å", "log10_prefactor": 14.1}, {"step": "CH3C(CH3)N* → CH3CCH3* + N*", "times": "8", "rev-vdW-DF2": [-0.82, 0.85, 5.6, 7.1, 8.1], "r²SCAN+rVV10": [-0.92, 0.75, 6.6, 7.9, 8.9], "optB88-vdW": [-0.91, 0.75, 6.5, 7.9, 8.8], "RPBE": [-0.93, 0.75, 6.6, 7.9, 8.9], "bonds_at_the_saddle": "C–N 2.47 Å", "log10_prefactor": 14.5}, {"step": "CH3CCH3* → CH3CCH2* + H*", "times": "8", "rev-vdW-DF2": [0.09, 1.07, 3.1, 4.9, 6.1], "r²SCAN+rVV10": [-0.04, 1.1, 2.8, 4.6, 5.9], "optB88-vdW": [0.06, 1.06, 3.2, 5.0, 6.2], "RPBE": [0.32, 1.17, 2.1, 4.0, 5.4], "bonds_at_the_saddle": "C–H 1.75 Å", "log10_prefactor": 14.3}, {"step": "CH3CCH2* → CH3CCH* + H*", "times": "8", "rev-vdW-DF2": [-0.38, 8.3, 9.1, 9.8], "r²SCAN+rVV10": [-0.32, 0.6, 7.8, 8.8, 9.5], "optB88-vdW": [-0.46, 0.53, 8.5, 9.3, 9.9], "RPBE": [-0.36, 0.57, 8.1, 9.0, 9.7], "bonds_at_the_saddle": "C–H 1.75 Å", "log10_prefactor": 14.0}, {"step": "CH3CCH* → CH2CCH* + H*", "times": "8", "rev-vdW-DF2": [-0.08, 1.13, 2.1, 4.0, 5.3], "r²SCAN+rVV10": [-0.2, 1.1, 2.4, 4.2, 5.5], "optB88-vdW": [-0.1, 1.16, 1.7, 3.7, 5.0], "RPBE": [-0.04, 1.22, 1.2, 3.2, 4.6], "bonds_at_the_saddle": "C–H 1.63 Å", "log10_prefactor": 13.9}, {"step": "CH2CCH* → CH2CC* + H*", "times": "8", "rev-vdW-DF2": [0.5, 1.57, -1.8, 0.9, 2.8], "r²SCAN+rVV10": [0.51, 1.62, -2.3, 0.5, 2.4], "optB88-vdW": [0.44, 1.55, -1.6, 1.1, 3.0], "RPBE": [0.54, 1.62, -2.3, 0.5, 2.4], "bonds_at_the_saddle": "C–H 1.98 Å", "log10_prefactor": 14.7}, {"step": "C2H2* → CHC* + H*", "times": "4", "rev-vdW-DF2": [0.66, 1.6, -2.4, 0.4, 2.4], "r²SCAN+rVV10": [0.63, 1.61, -2.5, 0.3, 2.2], "optB88-vdW": [0.65, 1.6, -2.4, 0.4, 2.3], "RPBE": [0.62, 1.63, -2.7, 0.1, 2.1], "bonds_at_the_saddle": "C–H 1.86 Å", "log10_prefactor": 14.4}, {"step": "CHC* → C2* + H*", "times": "4", "rev-vdW-DF2": [0.35, 1.04, 3.2, 5.0, 6.2], "r²SCAN+rVV10": [0.42, 1.04, 3.2, 4.9, 6.2], "optB88-vdW": [0.98, 3.9, 5.5, 6.7], "RPBE": [0.44, 1.13, 2.2, 4.2, 5.5], "bonds_at_the_saddle": "C–H 1.71 Å", "log10_prefactor": 14.1}, {"step": "2 H* → H2*", "times": "24", "rev-vdW-DF2": [0.8, 1.05, 2.4, 4.2, 5.6], "r²SCAN+rVV10": [0.92, 1.19, 0.9, 3.0, 4.5], "optB88-vdW": [0.87, 1.13, 1.5, 3.5, 5.0], "RPBE": [0.73, 1.05, 2.3, 4.2, 5.6], "bonds_at_the_saddle": "H–H 0.92 Å", "log10_prefactor": 13.4}, {"step": "H2* → H2(g)", "times": "24", "rev-vdW-DF2": [0.05, 0.05, 11.5, 11.4, 11.3], "r²SCAN+rVV10": [0.05, 0.05, 11.5, 11.4, 11.3], "optB88-vdW": [0.06, 0.06, 11.3, 11.3, 11.2], "RPBE": [-0.01, 0.0, 12.1, 11.9, 11.8], "log10_prefactor": 11.8}, {"step": "Ni* → Ni(s)", "times": "2", "reaction_energy_eV": {"rev-vdW-DF2": 0.06, "r²SCAN+rVV10": -0.2, "optB88-vdW": 0.13, "RPBE": 0.2}}, {"step": "Ni(s) + Al* → NiAl(s)", "times": "2", "reaction_energy_eV": {"rev-vdW-DF2": -1.23, "r²SCAN+rVV10": -1.34, "optB88-vdW": -1.15, "RPBE": -1.17}}, {"step": "3 NiAl(s) + Al* → Ni3Al4(s)", "times": "2/3", "reaction_energy_eV": {"rev-vdW-DF2": -0.41, "r²SCAN+rVV10": -0.5, "optB88-vdW": -0.42, "RPBE": -0.34}}, {"step": "2 Ni3Al4(s) + Al* → 3 Ni2Al3(s)", "times": "1/3", "reaction_energy_eV": {"rev-vdW-DF2": -0.41, "r²SCAN+rVV10": -0.43, "optB88-vdW": -0.48, "RPBE": -0.31}}]}, {"dose": "Al(CH3)2Cl", "sum": "3 [Al(CH3)2Cl]2(g) + 8 CH2CC* + 4 C2* → 3/2 AlCl3(g) + 3/2 AlCl(g) + 3 Al* + 12 CH3CCH(g) + 2 H2(g) + 8 C*", "steps": [{"step": "[Al(CH3)2Cl]2(g) → 2 Al(CH3)2Cl*", "times": "3", "rev-vdW-DF2": [-2.13, 0.0, 4.4, 2.6, 1.0], "r²SCAN+rVV10": [-2.23, 0.0, 4.7, 3.8, 2.2], "optB88-vdW": [-2.18, 0.0, 4.5, 3.0, 1.4], "RPBE": [-0.93, 0.0, 1.1, -0.5, -1.6]}, {"step": "Al(CH3)2Cl* → Al(CH3)Cl* + CH3*", "times": "6", "rev-vdW-DF2": [-0.25, 10.4, 10.8, 11.1], "r²SCAN+rVV10": [-0.2, 0.25, 10.3, 10.7, 11.0], "optB88-vdW": [-0.27, 10.5, 10.9, 11.2], "RPBE": [-0.36, 0.26, 10.1, 10.6, 10.9], "bonds_at_the_saddle": "Al–C 2.73 Å", "log10_prefactor": 12.9}, {"step": "Al(CH3)Cl* → AlCl* + CH3*", "times": "9/2", "rev-vdW-DF2": [-0.35, 0.42, 8.0, 8.7, 9.3], "r²SCAN+rVV10": [-0.4, 0.35, 8.7, 9.4, 9.8], "optB88-vdW": [-0.36, 0.45, 7.7, 8.5, 9.1], "RPBE": [-0.53, 0.44, 7.8, 8.6, 9.2], "bonds_at_the_saddle": "Al–C 2.52 Å", "log10_prefactor": 12.5}, {"step": "AlCl* → Al* + Cl*", "times": "3", "rev-vdW-DF2": [-0.33, 0.41, 8.2, 8.9, 9.4], "r²SCAN+rVV10": [-0.34, 0.52, 6.9, 7.9, 8.6], "optB88-vdW": [-0.32, 0.39, 8.3, 9.0, 9.5], "RPBE": [-0.12, 0.69, 5.1, 6.4, 7.3], "bonds_at_the_saddle": "Al–Cl 3.09 Å", "log10_prefactor": 12.5}, {"step": "Al(CH3)Cl* + Cl* → Al(CH3)Cl2*", "times": "3/2", "rev-vdW-DF2": [-0.18, 0.2, 10.6, 11.0, 11.2], "r²SCAN+rVV10": [-0.21, 0.24, 10.2, 10.6, 10.9], "optB88-vdW": [-0.22, 0.16, 10.9, 11.3, 11.5], "RPBE": [-0.1, 0.25, 10.1, 10.5, 10.9], "bonds_at_the_saddle": "Al–Cl 3.44 Å", "log10_prefactor": 12.7}, {"step": "Al(CH3)Cl2* → AlCl2* + CH3*", "times": "3/2", "rev-vdW-DF2": [0.33, 0.65, 5.5, 6.6, 7.4], "r²SCAN+rVV10": [0.42, 0.68, 5.1, 6.3, 7.2], "optB88-vdW": [0.32, 0.66, 5.3, 6.5, 7.3], "RPBE": [0.21, 0.66, 5.4, 6.6, 7.4], "bonds_at_the_saddle": "Al–C 2.63 Å", "log10_prefactor": 12.3}, {"step": "AlCl2* + Cl* → AlCl3*", "times": "3/2", "rev-vdW-DF2": [-0.09, 0.39, 8.5, 9.3, 9.8], "r²SCAN+rVV10": [-0.19, 0.34, 9.1, 9.7, 10.1], "optB88-vdW": [-0.11, 0.39, 8.5, 9.2, 9.7], "RPBE": [0.02, 0.47, 7.6, 8.5, 9.1], "bonds_at_the_saddle": "Al–Cl 3.31 Å", "log10_prefactor": 12.6}, {"step": "AlCl3* → AlCl3(g)", "times": "3/2", "rev-vdW-DF2": [2.56, 2.56, -10.1, -5.6, -2.4], "r²SCAN+rVV10": [2.66, 2.66, -11.2, -6.4, -3.1], "optB88-vdW": [2.65, 2.65, -11.0, -6.3, -3.0], "RPBE": [1.81, 1.81, -2.1, 1.0, 3.2], "log10_prefactor": 17.0}, {"step": "AlCl* → AlCl(g)", "times": "3/2", "rev-vdW-DF2": [2.21, 2.21, -7.0, -3.1, -0.4], "r²SCAN+rVV10": [2.6, 2.6, -11.2, -6.5, -3.3], "optB88-vdW": [2.19, 2.19, -6.8, -2.9, -0.2], "RPBE": [2.11, 2.11, -6.0, -2.2, 0.4], "log10_prefactor": 16.3}, {"step": "CH3* → CH2* + H*", "times": "12", "rev-vdW-DF2": [-0.02, 1.44, -1.7, 0.7, 2.4], "r²SCAN+rVV10": [0.0, 1.56, -2.9, -0.3, 1.5], "optB88-vdW": [-0.07, 1.49, -2.2, 0.3, 2.1], "RPBE": [0.02, 1.5, -2.4, 0.2, 1.9], "bonds_at_the_saddle": "C–H 1.63 Å", "log10_prefactor": 13.4}, {"step": "C2* + CH2* → CH2CC*", "times": "4", "rev-vdW-DF2": [-0.25, 1.01, 1.9, 3.8, 5.1], "r²SCAN+rVV10": [-0.35, 0.95, 2.5, 4.3, 5.6], "optB88-vdW": [-0.14, 1.08, 1.1, 3.1, 4.5], "RPBE": [-0.21, 1.06, 1.3, 3.3, 4.7], "bonds_at_the_saddle": "C–C 2.08 Å", "log10_prefactor": 12.7}, {"step": "CH2* → CH* + H*", "times": "8", "rev-vdW-DF2": [-0.58, 1.22, 1.4, 3.5, 4.9], "r²SCAN+rVV10": [-0.78, 1.17, 2.0, 4.0, 5.4], "optB88-vdW": [-0.6, 1.27, 1.0, 3.1, 4.6], "RPBE": [-0.43, 1.39, -0.3, 2.1, 3.7], "bonds_at_the_saddle": "C–H 1.60 Å", "log10_prefactor": 14.3}, {"step": "CH* → C* + H*", "times": "8", "rev-vdW-DF2": [0.57, 1.95, -6.3, -2.9, -0.5], "r²SCAN+rVV10": [0.58, 2.11, -8.0, -4.3, -1.7], "optB88-vdW": [0.5, 1.93, -6.1, -2.7, -0.3], "RPBE": [0.61, 2.03, -7.1, -3.6, -1.0], "bonds_at_the_saddle": "C–H 1.79 Å", "log10_prefactor": 14.3}, {"step": "CH2CC* + H* → CH2CCH*", "times": "12", "rev-vdW-DF2": [-0.5, 1.06, 2.1, 4.1, 5.4], "r²SCAN+rVV10": [-0.51, 1.11, 1.6, 3.6, 5.1], "optB88-vdW": [-0.44, 1.11, 1.6, 3.7, 5.1], "RPBE": [-0.54, 1.08, 1.9, 3.9, 5.3], "bonds_at_the_saddle": "C–H 1.98 Å", "log10_prefactor": 13.4}, {"step": "CH2CCH* + H* → CH3CCH*", "times": "12", "rev-vdW-DF2": [0.08, 1.21, 0.2, 2.4, 4.0], "r²SCAN+rVV10": [0.2, 1.3, -0.8, 1.6, 3.3], "optB88-vdW": [0.1, 1.27, -0.4, 1.9, 3.5], "RPBE": [0.04, 1.26, -0.3, 2.0, 3.6], "bonds_at_the_saddle": "C–H 1.63 Å", "log10_prefactor": 13.0}, {"step": "CH3CCH* → CH3CCH(g)", "times": "12", "rev-vdW-DF2": [2.66, 2.66, -10.2, -5.4, -2.0], "r²SCAN+rVV10": [2.8, 2.8, -11.7, -6.6, -3.0], "optB88-vdW": [2.72, 2.72, -10.8, -5.9, -2.4], "RPBE": [1.87, 1.87, -1.8, 1.6, 3.9], "log10_prefactor": 18.0}, {"step": "2 H* → H2*", "times": "2", "values": "as above"}, {"step": "H2* → H2(g)", "times": "2", "values": "as above"}]}, {"dose": "H2", "sum": "4 H2(g) + 8 C* + 8 N* → 8 HCN(g)", "steps": [{"step": "H2(g) → H2*", "times": "4", "rev-vdW-DF2": [-0.05, 0.0, 5.8, 5.7, 5.7], "r²SCAN+rVV10": [-0.05, 0.0, 5.8, 5.7, 5.7], "optB88-vdW": [-0.06, 0.0, 5.8, 5.7, 5.7], "RPBE": [0.01, 0.01, 5.8, 5.7, 5.7]}, {"step": "H2* → 2 H*", "times": "4", "rev-vdW-DF2": [-0.8, 0.24, 8.2, 8.4, 8.6], "r²SCAN+rVV10": [-0.92, 0.27, 7.9, 8.2, 8.4], "optB88-vdW": [-0.87, 0.26, 8.0, 8.3, 8.5], "RPBE": [-0.73, 0.32, 7.3, 7.7, 8.0], "bonds_at_the_saddle": "H–H 0.92 Å", "log10_prefactor": 10.6}, {"step": "C* + H* → CH*", "times": "8", "rev-vdW-DF2": [-0.57, 1.39, -1.4, 1.1, 2.9], "r²SCAN+rVV10": [-0.58, 1.54, -3.0, -0.2, 1.8], "optB88-vdW": [-0.5, 1.44, -1.9, 0.7, 2.5], "RPBE": [-0.61, 1.41, -1.7, 0.9, 2.7], "bonds_at_the_saddle": "C–H 1.79 Å", "log10_prefactor": 13.3}, {"step": "CH* + H* → CH2*", "times": "8", "rev-vdW-DF2": [0.58, 1.8, -5.9, -2.6, -0.2], "r²SCAN+rVV10": [0.78, 1.95, -7.5, -3.9, -1.3], "optB88-vdW": [0.6, 1.87, -6.7, -3.2, -0.8], "RPBE": [0.43, 1.81, -6.0, -2.7, -0.3], "bonds_at_the_saddle": "C–H 1.60 Å", "log10_prefactor": 13.3}, {"step": "CH2* + N* → CH2N*", "times": "8", "rev-vdW-DF2": [1.19, 2.28, -10.5, -6.3, -3.3], "r²SCAN+rVV10": [1.33, 2.3, -10.7, -6.5, -3.5], "optB88-vdW": [1.28, 2.27, -10.4, -6.2, -3.3], "RPBE": [1.25, 2.3, -10.7, -6.5, -3.5], "bonds_at_the_saddle": "C–N 2.39 Å", "log10_prefactor": 13.8}, {"step": "CH2N* → HCN* + H*", "times": "8", "rev-vdW-DF2": [0.16, 1.25, 1.2, 3.3, 4.8], "r²SCAN+rVV10": [0.2, 1.31, 0.7, 2.9, 4.4], "optB88-vdW": [0.07, 1.22, 1.6, 3.6, 5.1], "RPBE": [0.24, 1.31, 0.6, 2.8, 4.4], "bonds_at_the_saddle": "C–H 1.92 Å", "log10_prefactor": 14.4}, {"step": "HCN* → HCN(g)", "times": "8", "rev-vdW-DF2": [2.47, 2.47, -8.6, -4.1, -0.9], "r²SCAN+rVV10": [2.66, 2.66, -10.7, -5.8, -2.4], "optB88-vdW": [2.54, 2.54, -9.4, -4.7, -1.5], "RPBE": [1.73, 1.73, -0.8, 2.4, 4.6], "log10_prefactor": 17.6}]}]}, "competing_reactions": {"fastest_steps_of_each_reactant_and_ligand": {"Ni(iPr-dad)2*": [{"step": "Ni(iPr-dad)2* → Ni(iPr-dad)* + CH3CH(CH3)NCHCHNC(CH3)CH3* + H*", "values": "as above"}, {"step": "Ni(iPr-dad)2* → Ni(iPr-dad)* + iPr-dad*", "note": "Its top isn't a converged saddle, but is held where a learned potential's was.", "rev-vdW-DF2": [-4.15, 0.5, 2.6, 4.0], "r²SCAN+rVV10": [-4.18, 0.95, 2.4, 4.1, 5.3], "optB88-vdW": [-4.09, 1.1, 0.8, 2.8, 4.2], "RPBE": [-4.11, 0.54, 6.8, 7.7, 8.4], "log10_prefactor": 12.5}, {"step": "Ni(iPr-dad)2* → Ni(iPr-dad)2(g)", "rev-vdW-DF2": [2.54, 2.54, -7.3, -2.6, 0.6], "r²SCAN+rVV10": [2.68, 2.68, -8.8, -3.9, -0.5], "optB88-vdW": [2.77, 2.77, -9.7, -4.6, -1.1], "RPBE": [0.09, 0.09, 13.0, 13.1, 13.1], "log10_prefactor": 19.7}], "Al(CH3)2Cl*": [{"step": "Al(CH3)2Cl* → Al(CH3)Cl* + CH3*", "values": "as above"}, {"step": "Al(CH3)2Cl* → Al(CH3)2* + Cl*", "rev-vdW-DF2": [-0.07, 0.26, 10.1, 10.5, 10.9], "r²SCAN+rVV10": [-0.16, 0.26, 10.1, 10.5, 10.9], "optB88-vdW": [-0.02, 0.28, 9.8, 10.3, 10.7], "RPBE": [-0.14, 0.25, 10.1, 10.6, 10.9], "bonds_at_the_saddle": "Al–Cl 3.00 Å", "log10_prefactor": 12.8}, {"step": "Al(CH3)2Cl* → Al(CH3)2Cl(g)", "rev-vdW-DF2": [1.71, 1.71, 0.4, 3.4, 5.5], "r²SCAN+rVV10": [1.84, 1.84, -1.0, 2.3, 4.5], "optB88-vdW": [1.76, 1.76, -0.1, 3.0, 5.1], "RPBE": [0.93, 0.93, 8.6, 10.2, 11.3], "log10_prefactor": 18.4}], "H2*": [{"step": "H2* → H2(g)", "values": "as above"}, {"step": "H2* → 2 H*", "values": "as above"}], "iPr-dad*": [{"step": "iPr-dad* → CH3CH(CH3)NCHCH* + CH3CH(CH3)N*", "values": "as above"}, {"step": "iPr-dad* → CH3CH(CH3)NCHCHNC(CH3)CH3* + H*", "rev-vdW-DF2": [-0.14, 1.03, 3.8, 5.5, 6.7], "r²SCAN+rVV10": [-0.13, 1.02, 3.9, 5.6, 6.8], "optB88-vdW": [-0.21, 0.99, 4.2, 5.8, 7.0], "RPBE": [0.0, 0.89, 5.3, 6.7, 7.8], "bonds_at_the_saddle": "C–H 1.75 Å", "log10_prefactor": 14.6}, {"step": "iPr-dad* → iPr-dad(g)", "rev-vdW-DF2": [3.81, 3.81, -20.0, -13.0, -8.2], "r²SCAN+rVV10": [3.98, 3.98, -21.8, -14.6, -9.5], "optB88-vdW": [3.93, 3.93, -21.3, -14.1, -9.1], "RPBE": [1.91, 1.91, 0.2, 3.6, 6.0], "log10_prefactor": 20.4}], "CH3*": [{"step": "CH3* → CH2* + H*", "values": "as above"}, {"step": "CH3* → CH3(g)", "rev-vdW-DF2": [2.63, 2.63, -11.2, -6.5, -3.3], "r²SCAN+rVV10": [2.53, 2.53, -10.2, -5.7, -2.6], "optB88-vdW": [2.64, 2.64, -11.3, -6.7, -3.4], "RPBE": [2.27, 2.27, -7.3, -3.3, -0.6], "log10_prefactor": 16.6}]}, "the_precursor_alone": {"about": "One dose and purge of the precursor on the clean face at 400 °C, in rev-vdW-DF2's simulation.", "gases_given_off_less_taken_up_per_nm2": {"H2(g)": 5.2, "C2H2(g)": 0.51, "Ni(iPr-dad)2(g)": -0.46}, "left_on_each_nm2": {"N*": 1.8, "CH2CC*": 1.4, "C2*": 0.83, "CH*": 0.37, "Al*": 0.27, "C*": 0.064}, "one_of_its_routes": "Ni2Al3(s) + Ni(iPr-dad)2(g) → 3 NiAl(s) + 2 C2H2(g) + 4 CH2CC* + 10 H2(g) + 4 N*", "steps": [{"step": "Ni(iPr-dad)2(g) → Ni(iPr-dad)2*", "values": "as above"}, {"step": "Ni(iPr-dad)2* → Ni(iPr-dad)* + CH3CH(CH3)NCHCHNC(CH3)CH3* + H*", "values": "as above"}, {"step": "Ni(iPr-dad)* → Ni* + iPr-dad*", "values": "as above"}, {"step": "iPr-dad* → CH3CH(CH3)NCHCHNC(CH3)CH3* + H*", "values": "as above"}, {"step": "CH3CH(CH3)NCHCHNC(CH3)CH3* → CH3C(CH3)NCHCH* + CH3CH(CH3)N*", "times": "2", "values": "as above"}, {"step": "CH3C(CH3)NCHCH* → CH3C(CH3)N* + C2H2*", "times": "2", "values": "as above"}, {"step": "CH3CH(CH3)N* → CH3C(CH3)N* + H*", "times": "2", "values": "as above"}, {"step": "CH3C(CH3)N* → CH3CCH3* + N*", "times": "4", "values": "as above"}, {"step": "CH3CCH3* → CH3CCH2* + H*", "times": "4", "values": "as above"}, {"step": "CH3CCH2* → CH3CCH* + H*", "times": "4", "values": "as above"}, {"step": "CH3CCH* → CH2CCH* + H*", "times": "4", "values": "as above"}, {"step": "CH2CCH* → CH2CC* + H*", "times": "4", "values": "as above"}, {"step": "C2H2* → C2H2(g)", "times": "2", "rev-vdW-DF2": [2.91, 2.91, -13.5, -8.2, -4.4], "r²SCAN+rVV10": [3.1, 3.1, -15.5, -9.8, -5.8], "optB88-vdW": [2.95, 2.95, -13.9, -8.5, -4.7], "RPBE": [2.28, 2.28, -6.8, -2.7, 0.2], "log10_prefactor": 17.4}, {"step": "2 H* → H2*", "times": "10", "values": "as above"}, {"step": "H2* → H2(g)", "times": "10", "values": "as above"}, {"step": "Ni* → Ni(s)", "values": "as above"}, {"step": "Ni2Al3(s) → 2 NiAl(s) + Al*", "times": "3/2", "reaction_energy_eV": {"rev-vdW-DF2": 0.41, "r²SCAN+rVV10": 0.47, "optB88-vdW": 0.44, "RPBE": 0.33}}, {"step": "2/3 Ni(s) + Al* → 1/3 Ni2Al3(s)", "times": "3/2", "reaction_energy_eV": {"rev-vdW-DF2": -0.96, "r²SCAN+rVV10": -1.05, "optB88-vdW": -0.91, "RPBE": -0.89}}]}, "by_thermodynamics": {"about": "Each reactant's most favourable overall reaction by itself or with the film, whatever its rate, among the calculated solids and this network's gases, by rev-vdW-DF2's free energy at 300 °C.", "Ni(iPr-dad)2": {"reaction": "5 Ni2Al3(s) + Ni(iPr-dad)2(g) → 11 NiAl(s) + 4 AlN(s) + 8 C(s) + 8 CH4(g)", "electronic energy, and free energy at 200, 300 and 400 °C with each gas at 1 bar, in eV": {"rev-vdW-DF2": [-15.77, -20.77, -21.67, -22.53], "r²SCAN+rVV10": [-17.01, -22.01, -22.91, -23.77], "optB88-vdW": [-16.17, -21.17, -22.06, -22.93], "RPBE": [-14.79, -19.79, -20.68, -21.55]}, "agreement": "The functionals agree on the sign at 300 °C, where they differ by up to 2.23 eV, or 10% of its mean size."}, "Al(CH3)2Cl": {"reaction": "Al(CH3)2Cl(g) → 1/6 Al4C3(s) + 1/3 AlCl3(s) + 3/2 CH4(g)", "electronic energy, and free energy at 200, 300 and 400 °C with each gas at 1 bar, in eV": {"rev-vdW-DF2": [-1.28, -1.09, -1.06], "r²SCAN+rVV10": [-1.42, -1.27, -1.24, -1.2], "optB88-vdW": [-1.3, -1.15, -1.08], "RPBE": [-0.7, -0.54, -0.51, -0.48]}}, "H2": "none"}, "decomposition_in_the_gas": {"method": "Single points in Gaussian bases in our DFT code, on PBE0-D3(BJ) structures, for the single steps that a search with the learned potential OrbMol-v2 found likeliest. Saddles have transition-state theory's rates, and bonds that break without one a ceiling, from rejoining at every collision. The rates are for 10 Pa of the vapour in 100 Pa of N2, and are forward ones alone, so less is lost where the products rejoin. Surfaces, chains and routes of several steps aren't counted, and can be far faster. Against 5 measured rates of silanes' and aluminium alkyls' eliminations at high pressure, the rates were off by a mean factor of 18.1 in ωB97M-V, 19.8 in PBE0-D3(BJ) and 86.0 in r²SCAN-D4. As free-energy barriers, in ωB97M-V, 8 differences between them of over 0.2 eV (0.68 on average) were 29% off, and 100% had the right sign. So ωB97M-V missed our pass mark (tenfold, with differences under 50% off and 85% right in sign). No transition metal's rate was checked, nor the slowing at low pressure. These rates aren't in the simulation.", "Ni(iPr-dad)2": {"fastest_at_400_°C": "Ni(iPr-dad)2 → Ni(iPr-dad) + iPr-dad", "doubts": ["Some of these results are doubtful; see the notes after them."], "log10 of a ceiling on the calculated channels' forward rate per second at 200, 300 and 400 °C": {"ωB97M-V": [-4.8, -0.2, 3.0], "PBE0-D3(BJ)": [-4.6, -0.4, 2.6], "r²SCAN-D4": [-3.1, 0.8, 3.5], "ωB97M(2)": [-3.0, 1.3, 4.3]}, "notes_on_the_results": {"doubts": ["The fastest channel, Ni(iPr-dad)2 → Ni(iPr-dad) + iPr-dad, needs a change of spin, so its real rate may be lower by many powers of ten."]}}, "Al(CH3)2Cl": {"fastest_at_400_°C": "Al(CH3)2Cl → Al(CH3)Cl + CH3", "doubts": ["Some of these results are doubtful; see the notes after them."], "log10 of a ceiling on the calculated channels' forward rate per second at 200, 300 and 400 °C": {"ωB97M-V": [-21.8, -14.8, -9.9], "PBE0-D3(BJ)": [-19.4, -12.7, -8.2], "r²SCAN-D4": [-18.0, -11.5, -7.2], "ωB97M(2)": [-21.3, -14.4, -9.6], "CCSD(T)": [-20.6, -13.8, -9.1]}, "notes_on_the_results": {"doubts": ["The splitting of Al2(CH3)4Cl2 isn't counted as decomposition. In ωB97M-V, 0.942% of the formula units in 10 Pa are single Al(CH3)2Cl at 100 °C, and 100% at 400 °C. The total lacks their reactions with each other, and the oligomers' own channels."]}}, "H2": {"fastest_at_400_°C": "H2 → 2 H", "log10 of a ceiling on the calculated channels' forward rate per second at 200, 300 and 400 °C": {"ωB97M-V": [-39.8, -31.6, -25.8], "PBE0-D3(BJ)": [-38.0, -30.1, -24.5], "r²SCAN-D4": [-39.4, -31.3, -25.6], "ωB97M(2)": [-39.8, -31.6, -25.8], "CCSD(T)": [-40.2, -31.9, -26.1]}}}}, "simulated_growth": {"about": "Simulated every 25 °C. Growth is the metal's atoms a nm² in the last cycle, and counts from 0.15. It's unlimited, as in chemical vapour deposition, if it's over 30 or if a dose of the precursor by itself still deposits over a quarter as much after 200 to 1,900 s of it, on the shared steps, which lack any traps or routes that this cycle's add. That deposit may then still be changing, by tenfold or more. What one reactant deposits otherwise is named at about that share, and etching is a net loss of the metal. Such rates assume an endless supply of gas. Self-limited growth needn't be saturated, since the cycle may clear the residues that stop a reactant by itself. A window is where growth is self-limited, the metal's share of the deposit is within 9 at.% of the film's, the precursor doesn't go on depositing with its residues, and no foreign solid is named. One is named only if it's favoured at the end of every dose (in unlimited growth, of the precursor's), among the elements and the incomplete set of compounds, nearly all binary, that were calculated. The face also has to hold over one atom a nm² of each of its foreign elements, even if only in whole ligands, so a solid may be favoured within a window too. Of several, the one that gains most for each of its atoms is named, though another may be more stable. All four functionals put every checked deposition from a halide, a carbonyl or RuO4 too far uphill, by about half of its enthalpy's mean size, so a lack of growth, or etching, may be false even where they agree.", "doubt": "As the precursor lands, a ligand already lets go of much of its hold on the metal, so its binding includes that, and its first barriers aren't those of the whole molecule. Whether a search finds such a form is partly chance, and can make similar precursors' binding differ by over 2 eV. The precursor's carbon has no sink in the model's main runs, so any that stays shuts the face, and limits the growth by assumption. A lack of deposition by the precursor alone, or a window's upper end, is therefore no sign that it's stable. In the other limit, if its carbon can also become graphite with no barrier, which may be too easy, the precursor alone still stops up to 650 °C in rev-vdW-DF2. Other residues, or fragments that don't reach bare C, can still shut the face, so that is no sign of stability either. Near or below the simulated amounts of C*, DFT's layers rebuild the face or react, so their saturation is unsure, and a real face may go on reacting.", "rev-vdW-DF2": {"outcomes": {"50 °C": "no growth of Ni2Al3", "75 to 175 °C": "no growth of Ni2Al3, with solid AlN favoured", "200 to 275 °C": "no growth of Ni2Al3, with solid C favoured", "300 to 425 °C": "no growth of Ni2Al3, with solid C favoured; the co-reactant by itself, from the clean face, goes on depositing its own metal", "450 to 575 °C": "the cycles deposit an excess of the co-reactant's metal, with solid C favoured; the co-reactant by itself, from the clean face, goes on depositing its own metal", "600 to 650 °C": "the cycles deposit an excess of the co-reactant's metal, with solid Al4C3 favoured; the co-reactant by itself, from the clean face, goes on depositing its own metal"}, "°C": [100, 150, 200, 250, 300, 350, 400], "Ni in a cycle": [0, 0, 0, 0, 0, 0, 0], "Al in a cycle": [0, 0, 0, -0.013, 0, 0, 0], "Ni from the precursor alone, with no sink for its carbon": [0, 0, 0, 0, 0, 0, 0], "Ni from the precursor alone, if its residues can form solids, and its carbon graphite, with no barrier": [0, 0, 0, 0, 0, 0, 0], "atoms from Al(CH3)2Cl alone, in one dose after a long exposure of the clean face": [0, 0, 0, 0, 0.82, 7.5, 45], "still_changing_in_the_last_cycle": "250 and 425 °C", "C left in broken ligands by its first dose": [10, 10, 9.5, 8.2, 7.0, 6.7, 6.3], "at_400_°C_where_the_cycles_give_no_growth": {"left_on_each_nm2": {"CH*": 3.9, "Al*": 3.0, "Cl*": 1.0, "C*": 0.35}}}, "r²SCAN+rVV10": {"outcomes": {"50 °C": "no growth of Ni2Al3", "75 to 250 °C": "no growth of Ni2Al3, with solid AlN favoured", "275 °C": "no growth of Ni2Al3, with solid AlN favoured; the co-reactant by itself, from the clean face, goes on depositing its own metal", "300 to 375 °C": "the cycles deposit an excess of the co-reactant's metal, with solid AlN favoured; the co-reactant by itself, from the clean face, goes on depositing its own metal", "400 to 450 °C": "the cycles deposit an excess of the co-reactant's metal, with solid C favoured; the co-reactant by itself, from the clean face, goes on depositing its own metal", "475 to 650 °C": "the cycles deposit an excess of the co-reactant's metal, with solid Al4C3 favoured; the co-reactant by itself, from the clean face, goes on depositing its own metal"}, "°C": [100, 150, 200, 250, 300, 350, 400], "Ni in a cycle": [0, 0, 0, 0, 0, 0, 0], "Al in a cycle": [0, 0, 0, 0.042, 1.1, 11, 78], "Ni from the precursor alone, with no sink for its carbon": [0, 0, 0, 0, 0, 0, 0], "Ni from the precursor alone, if its residues can form solids, and its carbon graphite, with no barrier": [0, 0, 0, 0, 0, 0, 0], "atoms from Al(CH3)2Cl alone, in one dose after a long exposure of the clean face": [0, 0, 0, 0.058, 1.7, 94, 470], "C left in broken ligands by its first dose": [11, 11, 9.7, 9.1, 7.3, 6.6, 6.0], "at_275_°C_where_the_cycles_give_no_growth": {"left_on_each_nm2": {"Al*": 6.2, "Al(CH3)*": 3.8, "CH*": 3.5, "N*": 2.3}}}, "optB88-vdW": {"outcomes": {"50 to 175 °C": "no growth of Ni2Al3, with solid AlN favoured", "200 to 275 °C": "no growth of Ni2Al3, with solid C favoured", "300 to 400 °C": "no growth of Ni2Al3, with solid C favoured; the co-reactant by itself, from the clean face, goes on depositing its own metal", "425 to 525 °C": "the cycles deposit an excess of the co-reactant's metal, with solid C favoured; the co-reactant by itself, from the clean face, goes on depositing its own metal", "550 to 650 °C": "the cycles deposit an excess of the co-reactant's metal, with solid Al4C3 favoured; the co-reactant by itself, from the clean face, goes on depositing its own metal"}, "°C": [100, 150, 200, 250, 300, 350, 400], "Ni in a cycle": [0, 0, 0, 0, 0, 0, 0], "Al in a cycle": [0, 0, 0, 0, 0, 0, 0], "Ni from the precursor alone, with no sink for its carbon": [0, 0, 0, 0, 0, 0, 0], "Ni from the precursor alone, if its residues can form solids, and its carbon graphite, with no barrier": [0, 0, 0, 0, 0, 0, 0], "atoms from Al(CH3)2Cl alone, in one dose after a long exposure of the clean face": [0, 0, 0, 0, 0.51, 5.5, 35], "still_changing_in_the_last_cycle": "425 °C", "C left in broken ligands by its first dose": [11, 11, 10, 9.4, 7.6, 7.0, 6.3], "at_400_°C_where_the_cycles_give_no_growth": {"left_on_each_nm2": {"Al*": 4.1, "CH*": 3.7, "C*": 0.8, "Cl*": 0.5}}}, "RPBE": {"outcomes": {"50 to 125 °C": "no growth of Ni2Al3", "150 to 225 °C": "no growth of Ni2Al3, with solid C favoured", "250 to 275 °C": "no growth of Ni2Al3, with solid C favoured; the co-reactant by itself, from the clean face, goes on depositing its own metal", "300 to 650 °C": "the cycles deposit an excess of the co-reactant's metal, with solid C favoured; the co-reactant by itself, from the clean face, goes on depositing its own metal"}, "°C": [100, 150, 200, 250, 300, 350, 400], "Ni in a cycle": [0, 0, 0, 0, 0, 0, 0], "Al in a cycle": [-0.0069, -0.011, 0, 0, 3.1, 21, 82], "Ni from the precursor alone, with no sink for its carbon": [0, 0, 0, 0, 0, 0, 0], "Ni from the precursor alone, if its residues can form solids, and its carbon graphite, with no barrier": [0, 0, 0, 0, 0, 0, 0], "atoms from Al(CH3)2Cl alone, in one dose after a long exposure of the clean face": [0, 0, 0, 0.27, 2.2, 47, 230], "still_changing_in_the_last_cycle": "150 and 325 °C", "where_the_film_loses_almost_only_Al,_which_can't_last": "100 to 125 °C", "C left in broken ligands by its first dose": [0, 0, 0, 0, 0, 0, 0], "at_275_°C_where_the_cycles_give_no_growth": {"left_on_each_nm2": {"Al*": 11, "CH*": 3.7, "CH2*": 1.1, "Al(CH3)*": 0.95}}}, "rev-vdW-DF2, if every adsorbate crowds every other": {"50 to 75 °C": "no growth of Ni2Al3", "100 to 300 °C": "no growth of Ni2Al3, with solid AlN favoured", "325 to 450 °C": "no growth of Ni2Al3, with solid C favoured", "475 °C": "no growth of Ni2Al3, with solid AlN favoured", "500 to 650 °C": "no growth of Ni2Al3, with solid C favoured"}, "rev-vdW-DF2, if a metal atom can join or leave the film with one halogen, as at a kink": {"50 °C": "no growth of Ni2Al3", "75 to 175 °C": "no growth of Ni2Al3, with solid AlN favoured", "200 to 275 °C": "no growth of Ni2Al3, with solid C favoured", "300 to 425 °C": "no growth of Ni2Al3, with solid C favoured; the co-reactant by itself, from the clean face, goes on depositing its own metal", "450 to 575 °C": "the cycles deposit an excess of the co-reactant's metal, with solid C favoured; the co-reactant by itself, from the clean face, goes on depositing its own metal", "600 to 650 °C": "the cycles deposit an excess of the co-reactant's metal, with solid Al4C3 favoured; the co-reactant by itself, from the clean face, goes on depositing its own metal"}}, "one_simulated_cycle": {"about": "Cycle 100 of rev-vdW-DF2's simulation at 400 °C, on each nm². Only the largest amounts are given.", "doses": [{"dose": "Ni(iPr-dad)2", "gases_given_off_less_taken_up": {"H2(g)": 0.042, "AlCl(g)": 0.024}, "left_after_its_purge": {"CH*": 3.8, "Al*": 3.0, "Cl*": 1.0, "C*": 0.43, "N*": 0.15}, "change_in_solids": {}}, {"dose": "Al(CH3)2Cl", "gases_given_off_less_taken_up": {"Al(CH3)2Cl(g)": -140000, "Al(CH3)3(g)": 69000, "Al(CH3)Cl2(g)": 69000, "CH3(g)": 44, "[Al(CH3)2Cl]2(g)": -40, "AlCl(g)": 19, "AlH(CH3)2(g)": 8.5}, "left_after_its_purge": {"C*": 8.9, "Al*": 4.1, "Cl*": 1.4, "CH*": 0.38, "CH2CC*": 0.15, "N*": 0.15}, "change_in_solids": {"NiAl3(s)": 0.14, "Ni2Al3(s)": -0.045}}, {"dose": "H2", "gases_given_off_less_taken_up": {"H2(g)": -8.4, "Al(CH3)3(g)": 1.1, "C2H2(g)": 0.53, "CH3CCH(g)": 0.16, "C2H4(g)": 0.14, "CH3(g)": 0.099}, "left_after_its_purge": {"CH*": 3.9, "Al*": 3.0, "Cl*": 1.0, "C*": 0.35, "N*": 0.14}, "change_in_solids": {"NiAl3(s)": -0.14, "Ni2Al3(s)": 0.044}}]}, "simulated_window_up_to_400_°C": {"rev-vdW-DF2": "none", "r²SCAN+rVV10": "none", "optB88-vdW": "none", "RPBE": "none", "agreement": "No functional has one.", "rev-vdW-DF2, if every adsorbate crowds every other": "none", "rev-vdW-DF2, if a metal atom can join or leave the film with one halogen, as at a kink": "none"}}